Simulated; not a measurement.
{"title": "A matched pair for the selective deposition of HfO₂: Hf(OtBu)₄, with no inhibitor, on Cu(111) and on Al₂O₃", "precursor": "Hf(OtBu)₄ [tetrakis(tert-butoxo)hafnium]", "series": ["Selective deposition: each precursor, with no inhibitor, on two surfaces. The first is bare Cu(111), and the second is amorphous Al₂O₃ with 7.2 OH per nm²", "Selective deposition: Hf(OtBu)₄ [tetrakis(tert-butoxo)hafnium], with no inhibitor, on two surfaces. The first is bare Cu(111), and the second is each member in turn"], "method": "Plane-wave PAW DFT, on periodic slabs. Learned potentials quenched any glass and proposed the poses and paths, and r²SCAN+rVV10 refined the lowest, so it gives the structures, bond lengths and charges. The other functionals' energies are single points on those structures, with hybrids only where the slab has a gap. A lower pose or path may exist, and only a few sorts of first reaction were searched.", "known_errors": "Such calculations failed our test of whether they predict a measured selectivity. A kinetic rule, which we fixed beforehand, turned their energies into a call of growth on one surface, on the other, or with no selectivity. It was right for 22 of 50 published cases (44%), where always saying “no selectivity” is right for 25. Of the 25 selective cases it got 6 and had 3 backwards, and it called 9 of the other 25 selective. Where all the functionals agreed it was right for 19 of 38. On 24 further cases it got 11, as does that same guess. This tests the slabs, the energies and that rule together, and says nothing of any one energy's accuracy. The simpler comparisons of rates that are given here weren't tested themselves, and neither they nor the methods' agreement should be read as a forecast of whether or where a film grows. Each surface is one small, ideal patch, which is taken to stay as it is. A rate is that of the most reactive site that was found, however scarce, so a face with few such sites can seem as reactive as one with many. Steps, grain boundaries, dirt, later reactions, the precursor's decomposition in the gas and the growth of nuclei are left out, so a ratio of first steps' rates isn't a film's selectivity. This method's transition states missed our check against measurements: r²SCAN+rVV10 put 18 of 19, mostly of small molecules on silicon and metals, lower against the gas than experiments do, and was off by 0.38 eV on average (76% of their mean size, or 3.7 decades in a rate at 250 °C), and rev-vdW-DF2 by 0.30 eV (59%). A second check judged r²SCAN+rVV10's mean errors by pass marks that we fixed beforehand. Its measurements are mostly of small molecules, and its desorptions mostly of weakly bound ones, near 200 K. The 55 free-energy barriers to desorption from metals were 22% off, mostly too high, which passes, but is no better than guessing one value for all (rev-vdW-DF2 was 30% off, mostly too low, and misses). Without Au and Ag r²SCAN+rVV10's error is 32%, which would miss. The 31 on bare oxides and graphite were 18% off, which passes (rev-vdW-DF2 was 29% off, and misses). The 20 prefactors of desorption were 1.5 decades off, mostly too high, which only just passes, but is no better than guessing one value for all. The 16 free-energy barriers to a first reaction on metals were 26% off, mostly too low, which misses (rev-vdW-DF2 was 26% off, mostly too low, and misses). The 14 free-energy barriers to a layer's decomposition on metals were 51% off, mostly too high, which misses, and is no better than guessing one value for all (rev-vdW-DF2 was 50% off, and misses). The worst was four times too high, in a perfect layer that left its fragments no free site, and 3 more layers gave no value. The 10 chances that a precursor reacts at a collision were 4.2 decades off, too high in 8, which misses, and is no better than guessing one value for all (rev-vdW-DF2 was 4.0 decades off, too high in 8, and misses). About half of those references are our estimates from the dose that saturates a face, whereas the calculation is for its best site. The 12 chances that H₂ or CH₄ reacts at a collision with a metal were 1.6 decades off, too high in 12, which passes (rev-vdW-DF2 was 1.0 decades off, too high in 10, and passes). The 43 full layers' densities were 27% off, which misses. On metals the outcome was right for 42 of 43 molecules that react on heating, and 18 of 27 that leave whole, which misses. Another 5 of its slowest cases hadn't ended. No rate was checked for a precursor of Mo, Ru or Hf, on a native oxide, or for any precursor on a layer. The Al₂O₃ slab isn't in its lowest form. The values here count from the slab as it was prepared, unless they say otherwise.", "definitions": "Energies are electronic ones, in eV, with no zero-point term. A binding energy, a top and a reaction energy count from the surface and the molecule apart, and are negative where they lie lower. A reaction's top is its highest saddle, or what stands in for one, and its products may lie higher still. Its barrier is that top above the whole molecule's bound state, as it's given. No barrier was searched between that state and the gas or a path's start, so the desorption barrier is taken as the binding's size. A reaction's values are those of the site where its path was followed, and its product may lie lower at another. A table of the fastest reaction's rates takes each method's own fastest at each temperature. A star marks what is bound to the surface, and ·H a molecule or ligand that has taken up a hydrogen.", "rates": {"about": "Rates are by transition-state theory, from each named method's energies on r²SCAN+rVV10's structures, with a value for each temperature. The spread is the range of the methods' logarithms. rev-vdW-DF2 and optB88-vdW are close kin, so their agreement shows little. Gases are ideal, with their translation, rigid rotation, symmetry number and spin. Calculated vibrations are r²SCAN+rVV10's harmonic ones, of the whole molecule and of the surface's light atoms that it engages. A small imaginary one counts as real, and any under 50 cm⁻¹ is raised to that. Estimated vibrations come from a rule of ours, which turns a gas's rigid motions into soft vibrations and is fitted to calculated ones, so their prefactors are only typical ones. On 919 calculated states, most of them outside that fit, it misses the free energy's thermal part by 12% on average (about 13-fold in a rate at 280 °C), and by far more with bulky ligands, so it's shifted to match a like calculated state where there is one. Every site is taken to cover 0.2 nm², to match the calculated one, to ignore its neighbours and to trap each molecule that strikes it while it's empty. Desorption follows from that by detailed balance. “At once” marks a constant over kT/h, about 10¹³ s⁻¹, where this theory fails and no spread is given. A reaction's rate is how fast an unreacted site is converted for good, if that were its only reaction. A product can fall back until its by-product leaves, or until a further step uses it up, which is assumed to take a second. Only the time that a site spends unreacted is counted, so a rate can exceed that step's. An H atom that splits off an arriving molecule on a metal is assumed not to return. The rate includes the wait for a molecule, so it can't exceed the collisions, and methods that all reach that limit may still differ on the barrier. Tunnelling, other conformers and a weakly bound molecule's free gliding are left out, so the spread isn't the whole error. These are single steps on an ideal face, and not rates of growth.", "celsius": [150, 250, 350], "pressures_Pa": {"precursor": 10}}, "surfaces": {"Cu(111)": {"is": "bare Cu(111)", "work_function_eV": {"r²SCAN+rVV10": 4.94}}, "Al₂O₃": {"is": "amorphous Al₂O₃ with 7.2 OH per nm²", "note": "This is one patch of 1.1 nm² of one glass, whose sites differ from each other and from other patches'.", "slab's_band_edges_from_the_vacuum_eV": {"r²SCAN+rVV10": {"highest_filled": -6.72, "lowest_empty": -2.13}, "HSE06-D3(BJ)": {"highest_filled": -7.6, "lowest_empty": -1.92}}}}, "precursor_on_the_clean_surfaces": {"Cu(111)": {"cell": "1.48 nm², 108 atoms before the gas, 3×3 k-points and 540 eV", "whole_molecule": {"held_by": "4 bonds between its Hf and the face's Cu and 2 bonds between its O and the face's Cu", "shortest_distances_Å": {"its Hf to the face's Cu": 2.94, "its O to the face's Cu": 2.05}, "its_most_stretched_bond": "Hf–O, by 10%", "bader_charge_of_the_bound_molecule_e": -0.1, "binding_energy_eV": {"r²SCAN+rVV10": -1.62, "rev-vdW-DF2": -0.87, "optB88-vdW": -1.29, "spread": "0.75 eV (46%)"}, "vibrations": "calculated", "desorption": {"log10_prefactor_per_second_at_250_C": 22.0, "log10_rate_constant_per_second": {"r²SCAN+rVV10": [2.8, 6.5, 8.9], "rev-vdW-DF2": [11.7, "at once", "at once"], "optB88-vdW": [6.7, 9.7, 11.6], "spread": [8.9, null, null]}}}, "fastest_reaction_by_r²SCAN+rVV10_at_250_C": {"equation": "Hf(OtBu)₄ → Hf(OtBu)₃* + OtBu*", "doubts": ["Some of these results are doubtful; see the notes after them."], "sort": "scission of its Hf–OtBu bond", "lengths_at_its_top_Å": {"Hf–O, parting": 3.09}, "bader_charge_of_the_gas's_atoms_at_its_end_e": -0.12, "barrier_eV": {"r²SCAN+rVV10": 0.59, "rev-vdW-DF2": 0.52, "optB88-vdW": 0.53, "spread": "0.07 eV (12%)"}, "top_eV": {"r²SCAN+rVV10": -1.03, "rev-vdW-DF2": -0.35, "optB88-vdW": -0.76, "spread": "0.68 eV (66%)"}, "reaction_energy_eV": {"r²SCAN+rVV10": -1.97, "rev-vdW-DF2": -1.26, "optB88-vdW": -1.66, "spread": "0.71 eV (36%)"}, "vibrations": "calculated", "log10_prefactor_per_second_at_250_C": 13.8, "notes_on_the_results": {"doubts": ["By r²SCAN+rVV10 at 250 °C its product mostly falls back, so its rate rests on the assumed further step, and would be higher if that is quicker, as when its parts move apart on the metal or one of them desorbs.", "On its path the molecule comes near its periodic image, so the values include that contact.", "Its reaction energy is that of a lower form of the product, to which no way was calculated."]}}, "log10_rate_of_the_fastest_reaction_per_site_per_second": {"r²SCAN+rVV10": [4.1, 3.0, 0.1], "rev-vdW-DF2": [-1.0, -3.8, -5.7], "optB88-vdW": [3.6, 0.0, -2.5], "spread": [5.1, 6.8, 5.8]}, "other_reactions": [{"equation": "Hf(OtBu)₄ → C₁₆H₃₅HfO₄* + H*, by C–H scission", "doubts": ["Some of these results are doubtful; see the notes after them."], "r²SCAN+rVV10": {"top_eV": -0.35, "reaction_energy_eV": -1.03}, "notes_on_the_results": {"doubts": ["Its reaction energy is that of a lower form of the product, to which no way was calculated."]}}]}, "Al₂O₃": {"cell": "2.22 nm², 222 atoms before the gas, 1×1 k-points and 540 eV", "doubts": ["Some of these results are doubtful; see the notes after them."], "whole_molecule": {"held_by": "1 bond between its O and the face's Al, 1 bond between its Hf and the face's O and 1 hydrogen bond between its O and the face's H", "shortest_distances_Å": {"its O to the face's Al": 1.88, "its Hf to the face's O": 2.15, "its O to the face's H": 1.55}, "its_most_stretched_bond": "Hf–O, by 13%", "bader_charge_of_the_bound_molecule_e": -0.05, "binding_energy_eV": {"r²SCAN+rVV10": -2.25, "rev-vdW-DF2": -1.75, "optB88-vdW": -2.31, "HSE06-D3(BJ)": -2.15, "ωB97M-V": -2.41, "spread": "0.66 eV (29%)"}, "vibrations": "calculated", "desorption": {"log10_prefactor_per_second_at_250_C": 24.9, "log10_rate_constant_per_second": {"r²SCAN+rVV10": [-0.4, 4.4, 7.7], "rev-vdW-DF2": [5.6, 9.3, 11.8], "optB88-vdW": [-1.2, 3.8, 7.2], "HSE06-D3(BJ)": [0.8, 5.4, 8.5], "ωB97M-V": [-2.3, 2.9, 6.4], "spread": [7.9, 6.4, 5.4]}}}, "fastest_reaction_by_r²SCAN+rVV10_at_250_C": {"equation": "O–H* + Hf(OtBu)₄ → O–Hf(OtBu)₃* + tBuOH", "doubts": ["Its top is the highest structure on the lowest way through all that DFT's search calculated, and may be no true saddle.", "Some of these results are doubtful; see the notes after them."], "sort": "exchange of its OtBu with the face's O–H", "lengths_at_its_top_Å": {"O–H, parting": 1.41, "H–O, forming": 1.06, "Hf–O, forming": 3.1}, "barrier_eV": {"r²SCAN+rVV10": 0.23, "rev-vdW-DF2": 0.25, "optB88-vdW": 0.22, "HSE06-D3(BJ)": 0.2, "ωB97M-V": 0.2, "spread": "0.05 eV (22%)"}, "top_eV": {"r²SCAN+rVV10": -2.03, "rev-vdW-DF2": -1.5, "optB88-vdW": -2.09, "HSE06-D3(BJ)": -1.95, "ωB97M-V": -2.21, "spread": "0.71 eV (35%)"}, "reaction_energy_with_the_by_product_in_the_gas_eV": {"r²SCAN+rVV10": -1.55, "rev-vdW-DF2": -1.18, "optB88-vdW": -1.56, "HSE06-D3(BJ)": -1.6, "ωB97M-V": -1.72, "spread": "0.54 eV (35%)"}, "desorption_barrier_of_the_by_product_eV": {"r²SCAN+rVV10": 0.77, "rev-vdW-DF2": 0.6, "optB88-vdW": 0.84, "HSE06-D3(BJ)": 0.62, "ωB97M-V": 0.86, "spread": "0.26 eV (34%)"}, "vibrations": "calculated", "log10_prefactor_per_second_at_250_C": 12.3, "notes_on_the_results": {"doubts": ["An approximate top stands in for its transition state, so its rate is rough."]}}, "log10_rate_of_the_fastest_reaction_per_site_per_second": {"r²SCAN+rVV10": [4.1, 4.0, 4.0], "rev-vdW-DF2": [4.1, 4.0, 2.6], "optB88-vdW": [4.1, 4.0, 4.0], "HSE06-D3(BJ)": [4.1, 4.0, 4.0], "ωB97M-V": [4.1, 4.0, 4.0], "spread": [0.0, 0.0, 1.4]}, "other_reactions": [{"equation": "Hf(OtBu)₄ → Hf(OtBu)₃* + OtBu*", "doubts": ["Some of these results are doubtful; see the notes after them."], "r²SCAN+rVV10": {"top_eV": -1.37, "reaction_energy_eV": -2.06}, "notes_on_the_results": {"doubts": ["At 250 °C its product mostly falls back.", "Its saddle is very loose, or another motion's.", "Its reaction energy is that of a lower form of the product, to which no way was calculated."]}}], "notes_on_the_results": {"doubts": ["One of the face's protons moved to, or well towards, another atom under the bound molecule. The binding includes that, and no barrier to it was searched for."]}}}, "comparison": {"about": "These are calculated steps on ideal slabs, and no forecast of whether or where a film grows, even where the methods agree. A rule that we built on such steps called 22 of 50 published cases of selective deposition rightly (44%), where always saying “no selectivity” gets 25. What follows comes from the same states as the rates above. The precursor's uptake is how often an empty site gains it for at least a second. Where the bound molecule stays that long, every collision is assumed to count, less any that a calculated saddle before that state turns back. Otherwise it's the collisions times the chance of its likeliest reaction that leaves its central atom there. It has a range where a product can fall back or carry that atom off, or where the whole molecule, if it ignored its neighbours, would fill most sites but leaves within a second, as the further step that uses that state up takes a second or no time. Where r²SCAN+rVV10 has a by-product leave within that second, its calculated exit is the further step, and gives no range.", "log10_of_the_precursor's_uptake_on_Cu(111)_over_that_on_Al₂O₃": {"r²SCAN+rVV10": [0.0, -1.0, "-3.9 to -0.2"], "rev-vdW-DF2": [-5.1, "-7.7 to -4.8", "-8.3 to -4.0"], "optB88-vdW": [-0.5, "-4.0 to -1.0", "-6.5 to -2.1"], "spread": [5.1, 6.7, 4.4]}, "at_250_C": "By r²SCAN+rVV10, on Cu(111) the precursor is taken up by reacting (Hf(OtBu)₄ → Hf(OtBu)₃* + OtBu*), at about 10^3 s⁻¹. On Al₂O₃ the precursor is taken up by reacting (O–H* + Hf(OtBu)₄ → O–Hf(OtBu)₃* + tBuOH), at very roughly 10^4 s⁻¹. On Al₂O₃ the top is approximate, so the rate is rough. Its calculated uptake is at least tenfold faster on Al₂O₃ by all 3 methods. It's over 1 s⁻¹ on both by r²SCAN+rVV10 and optB88-vdW."}, "run_times": {"about": "Measured hours of all the calculations that this pair draws on, most of which other records share. A card is a GPU.", "programs": ["dft", "dft", "PET-MAD-S 1.6.0", "dft-python", "simple-dftd3 1.7"], "r²SCAN+rVV10": {"core_hours": 2983.05}, "rev-vdW-DF2": {"core_hours": 112.29}, "optB88-vdW": {"core_hours": 137.62}, "HSE06-D3(BJ)": {"core_hours": 0.26, "card_hours": 0.1}, "ωB97M-V": {"core_hours": 0.31, "card_hours": 0.31}, "searches, and other runs": {"core_hours": 642.02, "card_hours": 0.14}}}